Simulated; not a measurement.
{"formula": "BiPtSe", "space_group": "P2_13", "property": "optical response and colour of a metal", "method": {"name": "r²SCAN", "program": "dft", "known_error": "In our tests on 21 metals, its reflectance near 633 nm missed the measured one by 4 percentage points in the median, but by 19 to 28 in copper, TiN and AuAl₂, and in an earlier test by 38 in VN."}, "notes": ["The spectrum is that of independent particles, without local fields or spin–orbit coupling. The free electrons' damping isn't calculated, but taken as 0.1 eV. The transitions between bands are smeared by 0.1 eV, and their lifetimes, which would smooth peaks and dips, are left out.", "A reflectance is a flat surface's at normal incidence, and the colour is that of its mirror reflection in daylight. They and ε are means over polarisations. The film is free-standing and has that mean ε, and the sunlight is AM1.5G. The sphere is far smaller than the wavelength, and a value for a range is a mean over photon energy. The dip is the lowest clear local minimum from 390 to 750 nm, and its place is only rough.", "The lowest plasmon is taken as the first energy at which ε₁ rises through zero with an ε₂ under 2, or under 5 if that zero is sharp. The strongest peak of energy loss can lie far higher. Over 8 eV ε₁ often grazes zero, so the plasmon can be many eV wide, and another zero could have counted. Its energy hasn't been tested against measurement."], "structure": {"cell": {"a": 6.505}, "sites": [["Bi", "4a", 0.3716, 0.3716, 0.3716], ["Pt", "4a", 0.0104, 0.0104, 0.0104], ["Se", "4a", 0.6201, 0.6201, 0.6201]], "relaxed_in": "r²SCAN", "starting_structure": "a calculated one from the Materials Project"}, "values": {"unscreened_plasma_energy_of_free_electrons_eV": 3.42, "lowest_plasmon_eV": 18.53, "interband_onset_eV": null, "reflectance_percent": {"450 nm": 48, "550 nm": 51, "633 nm": 49, "650 nm": 49}, "permittivity_at_633_nm": {"ε1": 5.8, "ε2": 19}, "dip_in_reflectance": {"wavelength_nm": 480, "reflectance_percent": 46}, "interband_ε2": {"0.5 eV": 70, "0.75 eV": 35, "1 eV": 16, "1.25 eV": 17, "1.5 eV": 20, "2 eV": 19, "3 eV": 17, "5 eV": 8.7}, "colour_CIELAB": {"L*": 76, "a*": -1, "b*": 2, "C*": 2}, "sunlight_absorbed_by_an_opaque_piece_percent": 48, "daylight_through_a_10_nm_film_percent": 23, "absorption_of_a_small_sphere_in_water_um2_per_um3": {"400 to 700 nm": 13, "700 to 1350 nm": 6.1}, "mean_interband_ε2_from_800_to_2500_nm": 27}, "ground_state": {"method": "r²SCAN", "program": "dft", "energy_above_hull_meV_per_atom": 0, "magnetic_order": "none"}, "notes_on_the_results": {"notes": ["The mean ε₁ first rises through zero at 1.06 eV, but with an ε₂ of 17 that is too damped to count as a plasmon. The lowest zero that is sharp, or has little loss, is the plasmon at 18.53 eV.", "Up to 8 eV, the mean ε₂ of the transitions between bands has local peaks of 78 at 0.4 eV and 20 at 1.5 eV. It is already over 1 at 0.3 eV, the lowest energy that is looked at, so no onset is given. A clear window, in which it stays under 1 just above the plasmon, is looked for only where the plasmon lies under 5 eV.", "Between 0.5 and 5 eV, a small sphere of it in water absorbs with its most prominent peak at 1.06 eV, where its cross-section for each volume is 6.6 μm² per μm³ and ε is −0.20 + 17i. By 5 eV that cross-section has risen further, to 61. The sphere's plasmon needs ε₁ near −3.5 and a small ε₂."]}, "run_times": {"this_property": ["r²SCAN single point with independent-particle optics (12 atoms, 250 k-points, 98 empty bands): 30 min on 4 vCPUs (AMD EPYC)."]}}